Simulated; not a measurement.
{"formula": "Ba3SbBO3", "space_group": "P6_3/mmc", "property": "electric field gradients and quadrupole couplings", "method": {"name": "r²SCAN+rVV10", "program": "dft", "known_error": "In our tests on 74 crystals, 83 quadrupole couplings of various elements lay typically 10% from the measured ones, and within 25% four times in five, though small ones can be far off."}, "notes": ["The gradients are for atoms at rest. Vzz is the tensor's principal value of largest size. A coupling is the size of eQVzz/h, for the isotope's tabulated quadrupole moment Q (Stone, IAEA, INDC(NDS)-0833, 2021). A site's number counts its element's sites in the structure's order.", "Spin–orbit coupling is left out, which can move the gradients at and beside Sb. In our tests it moved some heavy elements' by next to nothing, and Bi's in Bi₂Se₃ by over half.", "The remaining notes are on the crystal's structure and ground state.", "The gap in r²SCAN+rVV10 is typically 20 to 30% too narrow, by our tests."], "values": {"sites": {"Ba1": {"Vzz_1e21_V_per_m2": 14.7, "asymmetry": 0.0, "isotope": "137Ba", "quadrupole_coupling_size_MHz": 83.7, "highest_NQR_line_MHz": 41.9}, "Ba2": {"Vzz_1e21_V_per_m2": -4.7, "asymmetry": 0.0, "isotope": "137Ba", "quadrupole_coupling_size_MHz": 26.8, "highest_NQR_line_MHz": 13.4}, "Sb": {"Vzz_1e21_V_per_m2": -0.051, "asymmetry": 0.0, "Vzz_axis": "along c (towards a neighbouring Ba)", "isotope": "121Sb", "quadrupole_coupling_size_MHz": 0.669, "highest_NQR_line_MHz": 0.201}, "B": {"Vzz_1e21_V_per_m2": 2.67, "asymmetry": 0.0, "isotope": "11B", "quadrupole_coupling_size_MHz": 2.62, "highest_NQR_line_MHz": 1.31}, "O": {"Vzz_1e21_V_per_m2": -5.21, "asymmetry": 0.75, "isotope": "17O", "quadrupole_coupling_size_MHz": 3.23, "highest_NQR_line_MHz": 0.889}}}, "structure": {"cell": {"a": 5.571, "c": 14.535}, "sites": [["Ba", "2b", 0, 0, 0.25], ["Ba", "4f", "1/3", "2/3", 0.6094], ["Sb", "2a", 0, 0, 0], ["B", "2c", "1/3", "2/3", 0.25], ["O", "6h", 0.4774, 0.9548, 0.25]], "relaxed_in": "r²SCAN+rVV10", "starting_structure": "a calculated one, made by putting other elements into a structure from the Materials Project or the Crystallography Open Database and relaxing it with the learned potential PET-OMat"}, "ground_state": {"method": "r²SCAN+rVV10", "program": "dft", "energy_above_hull_meV_per_atom": 0, "magnetic_order": "none"}, "notes_on_the_results": {"notes": ["By Löwdin's projections, Sb's p orbital along the axis of Vzz holds 1.34 electrons, and the two across it 1.38 each on average. These counts move charge from anions to cations, so they compare only between sites with like neighbours, and to about 0.03 electron. In our tests an imbalance of under 0.2 electron followed the gradient poorly."]}, "run_times": {"this_property": ["r²SCAN+rVV10 single point with electric field gradients (16 atoms, 147 k-points): 18 s on 4 vCPUs (AMD EPYC).", "r²SCAN+rVV10 single point (16 atoms, 147 k-points): 24 s on 4 vCPUs (AMD EPYC).", "Together these used 2.8 vCPU-minutes."]}}